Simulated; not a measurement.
{"formula": "BiZrTaO6", "space_group": "P-31c", "property": "refractive index and optical absorption", "method": {"name": "r²SCAN with spin–orbit coupling, by independent particles, with the shift that would give HSE06's gap without the coupling, and without excitons, local fields or phonons", "program": "dft", "known_error": "In our tests it missed 15 measured gaps of compounds of Tl, Pb or Bi by 0.4 eV on average, mostly too low, and eight refractive indices were 4% too high."}, "notes": ["Each transition is smeared by 0.1 eV, which limits how well an onset is placed.", "The onsets share the error of HSE06's gap. In our tests on 25 oxides of early transition metals to which it gave 2 to 4 eV, HSE06 missed the measured gap, mostly an edge of absorption, by 0.4 eV on average, and was usually too wide.", "The remaining notes are on the crystal's structure and ground state.", "With spin–orbit coupling a gap in r²SCAN is usually too narrow, so it needn't be nearer the real one than the gap without."], "values": {"refractive_index_at_long_wavelengths": 2.27, "electronic_permittivity": 5.14, "refractive_index_at_589_nm": 2.36, "refractive_index_at_589_nm_by_polarisation": {"across c": 2.38, "along c": 2.32}, "birefringence_at_long_wavelengths": 0.062, "birefringence_at_589_nm": 0.054, "abbe_number": 18, "onset_of_direct_absorption_at_1_per_μm_eV": 3.34, "onset_above_band_gap_eV": 0.4, "onset_of_direct_absorption_at_10_per_μm_eV": 4.08, "direct_absorption_at_589_nm_per_μm": 0, "efficiency_of_an_ideal_solar_cell_0.5_μm_thick_by_direct_absorption_percent": 1.8}, "structure": {"cell": {"a": 5.421, "c": 9.769}, "sites": [["Bi", "2b", 0, 0, 0], ["Zr", "2c", "1/3", "2/3", 0.25], ["Ta", "2d", "2/3", "1/3", 0.25], ["O", "12i", 0.0146, 0.3706, 0.639]], "relaxed_in": "r²SCAN", "starting_structure": "a calculated one from the Alexandria database"}, "ground_state": {"method": "r²SCAN", "program": "dft", "energy_above_hull_meV_per_atom": 77, "magnetic_order": "none"}, "notes_on_the_results": {"notes": ["Every transition is moved up by 0.75 eV, which without the coupling would make the least direct gap 4.03 eV, as in HSE06. The coupling narrows r²SCAN's least direct gap by 0.80 eV, to 2.49 eV, which the shift makes 3.24 eV. It narrows r²SCAN's band gap by 0.56 eV, and the same change turns the 3.50 eV in HSE06 into 2.95 eV.", "The polarisations' onsets lie close together: their spread, from where one reaches 1 per μm to where all do, is 0.05 eV.", "Up to 10 eV, the mean ε₂, smoothed, has peaks of 4.5 at 4.4 eV, 5.8 at 5.4 eV and 7.0 at 7.0 eV.", "Sunlight (AM1.5G) offers 2.2 mA/cm² above the band gap of 2.95 eV, of which a film 500 nm thick on a mirror, with no reflection at its front, absorbs 0.7 by direct transitions. With only the radiative loss of a perfect absorber with that gap, a film's efficiency would be 1.8%.", "Without the coupling, by the same functional and shift, absorption would reach 1 per μm at 4.10 eV, which is 0.60 eV above its band gap of 3.50 eV; the spread between polarisations would be 0.28 eV; the index at 589 nm would be 2.30; the Abbe number would be 22.6; a film's efficiency would be 0.0%.", "The remaining notes are on the crystal's structure and ground state.", "Without spin–orbit coupling, a wide gap in r²SCAN of an oxide of Bi is typically within about 10% of the measured edge of absorption."]}, "run_times": {"this_property": ["r²SCAN single point (18 atoms, 48 k-points): 7 s on 4 vCPUs (AMD EPYC).", "HSE06 single point (18 atoms, 48 k-points): 16 s on 16 vCPUs (AMD EPYC).", "r²SCAN+SOC single point with band energies (18 atoms, 48 k-points, with a search for the band edges over many further k-points): 15 s on 16 vCPUs (AMD EPYC).", "r²SCAN+SOC single point with independent-particle optics (18 atoms, 75 k-points, 4,800-point k-mesh for the optics, 148 empty bands): 35 min on 32 vCPUs (AMD EPYC).", "r²SCAN single point with independent-particle optics (18 atoms, 75 k-points, 4,800-point k-mesh for the optics, 74 empty bands): 3.0 min on 16 vCPUs (AMD EPYC).", "r²SCAN single point with independent-particle optics (18 atoms, 75 k-points, 74 empty bands): 7.7 min on 4 vCPUs (AMD EPYC).", "Together these used 20 vCPU-hours."]}}